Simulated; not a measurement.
{"formula": "Ca3UTi4O12", "space_group": "Pm", "property": "relaxed structure and formation energy", "method": {"name": "r²SCAN+U (U = 1 eV on uranium and 1.4 eV on Ti)", "program": "dft", "known_error": "On oxides and halides of Ce and uranium in our tests, it missed measured formation enthalpies by 0.04 eV per atom on average."}, "notes": ["A learned potential took the relaxation's first steps, and DFT finished it. No distortion of lower symmetry was looked for, except any that an order of spins or orbitals brings, so the crystal may be unstable against one.", "The values with spin–orbit coupling rest on a further run, with no atom moved and the spins started along c. All the others leave it out.", "The hull is built from a list of measured and predicted phases of these elements, in the same method. Most of those were relaxed by a learned potential and then loosely by DFT, which in a few left the potential's cell as it was.", "The energies of the metals with a U, and of O₂, F₂ and Cl₂, each have a shift that is fitted to measured formation enthalpies.", "The states at the Fermi level are averaged over about 0.1 eV.", "A label such as Ca1 counts that element's sites, in the structure's order.", "Our list of phases has no other structure of this formula, so none was compared.", "The moments on uranium are the spins alone, without the orbital moment, which opposes the spin and is usually as large or larger. The real moments on uranium, and their order, may be quite different, or they may vanish.", "Uranium has no stable isotope, so this crystal is radioactive.", "The formation energy isn't corrected for spin–orbit coupling.", "r²SCAN+U can choose the wrong magnetic order, or give one to a crystal that really has none."], "caution": "Some of these results are doubtful; see the notes after them.", "structure": {"cell": {"a": 5.41, "b": 7.705, "c": 5.494, "beta": 90.33}, "sites": [["Ca", "1a", 0, 0, 0], ["Ca", "1a", 0.4835, 0, 0.5066], ["Ca", "1b", 0.5022, 0.5, 0.5957], ["U", "1b", 0.9858, 0.5, 0.0946], ["Ti", "2c", 0.4911, 0.2446, 0.0485], ["Ti", "2c", 0.9931, 0.2465, 0.5467], ["O", "1a", 0.5722, 0, 0.075], ["O", "1a", 0.9111, 0, 0.5683], ["O", "1b", 0.0727, 0.5, 0.5365], ["O", "1b", 0.4154, 0.5, 0.0267], ["O", "2c", 0.193, 0.213, 0.253], ["O", "2c", 0.285, 0.2076, 0.7574], ["O", "2c", 0.6995, 0.296, 0.3409], ["O", "2c", 0.7895, 0.2914, 0.8445]], "relaxed_in": "r²SCAN+U (U = 1 eV on uranium and 1.4 eV on Ti)", "before_relaxation": {"source": "a guess, made by putting other elements into another crystal's structure, and relaxing or resizing it with learned potentials", "space_group": "Pm", "cell": {"a": 5.384, "b": 7.681, "c": 5.525, "beta": 90.34}, "sites": [["Ca", "1a", 0, 0, 0], ["Ca", "1a", 0.4787, 0, 0.5037], ["Ca", "1b", 0.5001, 0.5, 0.6004], ["U", "1b", 0.9803, 0.5, 0.1094], ["Ti", "2c", 0.4876, 0.2456, 0.0477], ["Ti", "2c", 0.991, 0.2466, 0.5497], ["O", "1a", 0.569, 0, 0.0766], ["O", "1a", 0.9067, 0, 0.5712], ["O", "1b", 0.0731, 0.5, 0.5329], ["O", "1b", 0.3989, 0.5, 0.023], ["O", "2c", 0.1899, 0.2147, 0.2528], ["O", "2c", 0.2854, 0.2061, 0.7563], ["O", "2c", 0.6973, 0.3, 0.3387], ["O", "2c", 0.7889, 0.2967, 0.8475]]}}, "values": {"formation_energy_eV_per_atom": -3.415, "energy_above_hull_meV_per_atom": 16, "band_gap_eV": 0.0, "states_at_fermi_level_per_eV_per_atom": 0.15, "unenhanced_sommerfeld_coefficient_mJ_per_K2_per_mol_of_atoms": 0.36, "density_g_per_cm3": 5.38, "volume_Å3_per_atom": 11.45, "magnetic_order": "ferromagnetic", "kind_of_order_is_decided_in_this_method": true, "net_moment_μB_per_formula_unit": 4.0, "band_gap_with_spin_orbit_eV": 0.0, "states_at_fermi_level_with_spin_orbit_per_eV_per_atom": 0.16, "dimensions_of_bonding": 3, "is_polar": true, "nearest_neighbours_Å": {"Ti–O": 1.94, "Ca–O": 2.34, "U–O": 2.36}, "neighbours": {"Ca1 and Ca3": "8 O at 2.34 to 2.69 Å [2 more O at 3.11 to 3.16 Å]", "Ca2": "8 O at 2.34 to 2.72 Å [2 more O at 3.12 to 3.16 Å]", "U": "8 O at 2.36 to 2.63 Å [2 more O at 3.10 to 3.11 Å]", "Ti1 and Ti2": "6 O at 1.94 to 2.01 Å [TiO₆ octahedron]", "O1 and O2": "2 Ti at 1.94 to 1.95 Å (152 to 153° apart) and 2 Ca at 2.34 to 2.42 Å", "O3 and O4": "2 Ti at 2.00 to 2.01 Å (155 to 156° apart), 1 Ca at 2.34 to 2.42 Å and 1 U at 2.36 to 2.47 Å", "O5 and O8": "2 Ti at 1.96 to 2.01 Å (151 to 154° apart), 2 Ca at 2.39 to 2.66 Å and 1 U at 2.36 to 2.63 Å", "O6": "2 Ti at 1.96 and 1.98 Å (155° apart) and 3 Ca (1 at 2.37, 1 at 2.60 and 1 at 2.69 Å)", "O7": "2 Ti at 1.98 and 2.00 Å (150° apart), 2 Ca at 2.36 and 2.72 Å and 1 U at 2.59 Å"}, "shortest_distances_of_other_pairs_Å": {"Ca–Ti": 3.13, "U–Ti": 3.16, "Ti–Ti": 3.77, "Ca–Ca": 3.78, "Ca–U": 3.78}, "lowest_mixture_of_other_formulas": [{"formula": "CaTiO3", "space_group": "Pnma", "share_of_atoms": 0.5, "formation_energy_eV_per_atom": -3.455, "structure_is_from": "the Materials Project"}, {"formula": "CaTi2O4", "space_group": "Cmcm", "share_of_atoms": 0.35, "formation_energy_eV_per_atom": -3.281, "structure_is_from": "the Materials Project"}, {"formula": "UO2", "space_group": "Cmce", "share_of_atoms": 0.15, "formation_energy_eV_per_atom": -3.696, "structure_is_from": "our own calculations"}], "energy_above_that_mixture_meV_per_atom": 16}, "notes_on_the_results": {"notes": ["Through its 8 O, Ca1 shares faces with 2 Ti, edges with 2 Ca, 2 U and 4 Ti, and corners with 6 Ca and 2 Ti. Through its 8 O, Ca2 shares faces with 2 Ti, edges with 4 Ca and 4 Ti, and corners with 2 Ca, 4 U and 2 Ti. Through its 8 O, Ca3 shares faces with 2 Ti, edges with 2 Ca, 2 U and 4 Ti, and corners with 4 Ca, 2 U and 2 Ti. Through its 8 O, U shares faces with 2 Ti, edges with 4 Ca and 4 Ti, and corners with 6 Ca and 2 Ti. Through its 6 O, Ti1 shares faces with 2 Ca, edges with 2 Ca and 2 U, and corners with 2 Ca and 6 Ti (Ti–O–Ti 150 to 156°). Through its 6 O, Ti2 shares faces with 1 Ca and 1 U, edges with 4 Ca, and corners with 1 Ca, 1 U and 6 Ti (Ti–O–Ti 150 to 155°).", "The formation energy is relative to fcc Ca, uranium's fitted energy, Ti's fitted energy and O₂'s fitted energy.", "The relaxed crystal is itself among the listed phases, one built by analogy with a form of Ca₃YTi₄O₁₂.", "Occupations of the f and d shells' natural orbitals, out of 1 for each spin, with U = 1.4 eV on Ti and 1 eV on uranium: U, majority 0.99, 0.94, 0.69, 0.07, 0.05, 0.04, 0.03 and minority 0.06, 0.05, 0.04, 0.03 × 2, 0.02 × 2; Ti1, majority 0.40, 0.28, 0.27, 0.23, 0.19 and minority 0.26 × 2, 0.14 × 2, 0.13; Ti2, majority 0.33, 0.28 × 2, 0.24, 0.18 and minority 0.27, 0.26, 0.15, 0.14 × 2. These 5f orbitals are found without spin–orbit coupling, which would mix them, so the real states are combinations of them.", "The electrons with a U may settle in several states, and this is the lowest that a search found in this cell.", "The crystal comes out as a metal with its U, which suits insulators: a U favours moments, and an order of charges or orbitals that would open a gap can be missed."]}, "run_times": {"relaxation_and_ground_state": ["The learned potential PET-OMat, first guess at the structure, which DFT may not use (20 atoms): 11 s on 4 vCPUs (AMD EPYC).", "r²SCAN+U single point, 5 runs (20 atoms): from 45 s (24 k-points, spin-polarised, light settings) to 4.4 min (36 k-points, spin-polarised) on 4 vCPUs (Intel Xeon), summing to 14 min.", "r²SCAN+U single point, 43 runs: from 40 s (20 atoms, 90 k-points, spin-polarised, light settings) to 12 min (40 atoms, 210 k-points, spin-polarised) on 16 vCPUs, summing to 1.9 h.", "r²SCAN+U search for the lowest filling of the orbitals, 2 runs (20 atoms, 12 k-points, spin-polarised, light settings): 69 s to 3.2 min each on 4 vCPUs (Intel Xeon).", "r²SCAN+U relaxation, 2 runs (spin-polarised, 8 steps): 14 min (20 atoms, 180 k-points) and 20 min (40 atoms, 105 k-points) on 16 vCPUs (Intel Xeon).", "r²SCAN+U single point with band energies, 2 runs (20 atoms, 420 k-points, spin-polarised): 4.1 min (bands at 5 k-points) and 8.5 min (bands at 260 k-points) on 16 vCPUs (Intel Xeon).", "r²SCAN+U single point with density of states (20 atoms, 90 k-points, 720-point k-mesh for the density of states, spin-polarised): 2.8 min on 16 vCPUs (Intel Xeon).", "r²SCAN+U+SOC single point with density of states (20 atoms, 90 k-points, 720-point k-mesh for the density of states): 20 min on 32 vCPUs (Intel Xeon).", "Together these used 55 vCPU-hours."]}}